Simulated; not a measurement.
{"formula": "Cs3Sb2(NO3)3F6", "space_group": "C2/c", "property": "surface energy and band edges", "of": {"face": "(0 0 1)", "terminations": ["O, with CsN (out of CsN2) at 1.19 Å, F at 1.45 Å, O at 1.58 Å, O at 2.07 Å and CsF at 2.74 Å beneath it as cut", "O, with N (out of CsN2) at 1.22 Å, F at 1.45 Å, O at 1.58 Å, O at 2.07 Å and CsF at 2.74 Å beneath it as cut"]}, "method": {"name": "r²SCAN on a slab", "program": "dft"}, "notes": ["The cut isn't flat, but goes round some atoms.", "The slab's two sides differ, so its energy and stress are their means, and any pair of numbers is in the order of the terminations.", "The slab is bare and stoichiometric. A learned potential (PET-OMat) chose its cut.", "The values leave out spin–orbit coupling.", "The remaining notes are on the crystal's structure and ground state.", "The gap in r²SCAN is typically 20 to 30% too narrow, by our tests."], "caution": "Some of these results are doubtful; see the notes after them.", "values": {"mean_surface_energy_J_per_m2": null, "ionisation_energy_eV": null, "electron_affinity_eV": null}, "structure": {"cell": {"a": 22.103, "b": 7.617, "c": 9.897, "beta": 90.56}, "sites": [["Cs", "4a", 0, 0, 0], ["Cs", "8f", 0.1868, 0.1312, 0.3442], ["Sb", "8f", 0.1145, 0.3529, 0.7201], ["N", "4e", 0, 0.3868, 0.25], ["N", "8f", 0.1872, 0.3676, 0.9941], ["O", "4e", 0, 0.5556, 0.25], ["O", "8f", 0.0439, 0.3082, 0.2016], ["O", "8f", 0.1525, 0.2444, 0.9575], ["O", "8f", 0.1928, 0.4031, 0.1173], ["O", "8f", 0.2149, 0.4545, 0.9079], ["F", "8f", 0.073, 0.1281, 0.7496], ["F", "8f", 0.0892, 0.3351, 0.5296], ["F", "8f", 0.1833, 0.2078, 0.6625]], "relaxed_in": "r²SCAN", "starting_structure": "a measured one from the Crystallography Open Database", "slab": {"atoms": 138, "thickness_A": 29.7, "surface_cell": {"a": 7.62, "b": 11.69, "gamma": 71.0}}}, "ground_state": {"method": "r²SCAN", "program": "dft", "energy_above_hull_meV_per_atom": 87, "magnetic_order": "none"}, "notes_on_the_results": {"notes": ["As cut, the slab has an electric field inside, from a polar cut or from charge that passes between its sides, and it wasn't relaxed. Another termination of this face needn't have one. Such a field tilts a slab's levels, and makes its energy depend on its thickness. So its figures are unreliable, and none is given as a value.", "The cut breaks 9.5 Cs–O (3.06 to 3.88 Å) and 8.3 Cs–F (3.09 to 3.24 Å) bonds per nm², besides 3.6 Cs–O (3.90 to 3.99 Å) and 2.4 Sb–O (2.74 Å) contacts, for the two new faces together."], "on_the_method": {"known_error": "None applies, since it gives no value."}}, "run_times": {"this_property": ["The learned potential PET-OMat, first guess at the structure, which DFT may not use (46 atoms): 14 s on 4 vCPUs (AMD EPYC).", "The learned potential PET-OMat, screening and relaxations of candidate slabs, 7 runs: from 16 s (at most 128 atoms) to 16 min (at most 200 atoms, 8 faces) on 16 vCPUs, summing to 46 min.", "r²SCAN relaxation in a fixed cell, 2 runs (6 k-points, cell with vacuum): 63 s (46 atoms, 8 steps) and 2.2 min (92 atoms, 6 steps) on 16 vCPUs (Intel Xeon).", "r²SCAN single point, 19 runs: from 11 s (46 atoms, 24 k-points) to 25 min (138 atoms, 40 k-points, cell with vacuum) on 16 vCPUs, summing to 94 min.", "r²SCAN single point (46 atoms, 4 k-points, cell with vacuum): 26 s on 4 vCPUs (AMD EPYC).", "r²SCAN single point with band energies, 2 runs: 13 s (46 atoms, 15 k-points, bands at 1 k-point) and 70 s (92 atoms, 9 k-points, bands at 14 k-points, cell with vacuum) on 16 vCPUs (Intel Xeon).", "r²SCAN single point with band energies (46 atoms, 6 k-points, bands at 1 k-point): 13 s on 4 vCPUs (AMD EPYC).", "HSE06 single point with band energies (46 atoms, 6 k-points, bands at 2 k-points): 27 s on 32 vCPUs (AMD EPYC).", "HSE06 single point (46 atoms, 4 k-points, cell with vacuum): 1.8 min on 16 vCPUs (Intel Xeon).", "Together these used 39 vCPU-hours.", "These runs were for 6 cuts of its faces together."]}}